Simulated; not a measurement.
{"formula": "Sr2Ag3ZnIn4", "space_group": "P-4m2", "property": "optical response and colour of a metal", "method": {"name": "r²SCAN", "program": "dft", "known_error": "In our tests on 21 metals, its reflectance near 633 nm missed the measured one by 4 percentage points in the median, but by 19 to 28 in copper, TiN and AuAl₂, and in an earlier test by 38 in VN."}, "notes": ["The spectrum is that of independent particles, without local fields or spin–orbit coupling. The free electrons' damping isn't calculated, but taken as 0.1 eV. The transitions between bands are smeared by 0.1 eV, and their lifetimes, which would smooth peaks and dips, are left out.", "A reflectance is a flat surface's at normal incidence, and the colour is that of its mirror reflection in daylight. They and ε are means over polarisations. The film is free-standing and has that mean ε, and the sunlight is AM1.5G. The sphere is far smaller than the wavelength, and a value for a range is a mean over photon energy. The dip is the lowest clear local minimum from 390 to 750 nm, and its place is only rough.", "r²SCAN puts the filled d bands of Ag too high, so any transitions from them begin too low, in a true metal by some tenths of an eV.", "The lowest plasmon is taken as the first energy at which ε₁ rises through zero with an ε₂ under 2, or under 5 if that zero is sharp. The strongest peak of energy loss can lie far higher. Over 8 eV ε₁ often grazes zero, so the plasmon can be many eV wide, and another zero could have counted. Its energy hasn't been tested against measurement."], "structure": {"cell": {"a": 4.661, "c": 11.557}, "sites": [["Sr", "2g", 0, 0.5, 0.2434], ["Ag", "1a", 0, 0, 0], ["Ag", "2g", 0, 0.5, 0.6385], ["Zn", "1b", 0.5, 0.5, 0], ["In", "1c", 0.5, 0.5, 0.5], ["In", "1d", 0, 0, 0.5], ["In", "2g", 0, 0.5, 0.8746]], "relaxed_in": "r²SCAN", "starting_structure": "a calculated one from the Alexandria database"}, "values": {"unscreened_plasma_energy_of_free_electrons_eV": 5.34, "least_unscreened_plasma_energy_over_polarisations_eV": 4.11, "polarisation_of_plasmon_and_onset": "across c", "lowest_plasmon_eV": 10.07, "interband_onset_eV": null, "reflectance_percent": {"450 nm": 50, "550 nm": 72, "633 nm": 70, "650 nm": 71}, "permittivity_at_633_nm": {"ε1": -13, "ε2": 14}, "dip_in_reflectance": {"wavelength_nm": 420, "reflectance_percent": 41}, "interband_ε2": {"0.5 eV": 69, "0.75 eV": 37, "1 eV": 27, "1.25 eV": 21, "1.5 eV": 22, "2 eV": 13, "3 eV": 7.5, "5 eV": 3.7}, "plasmonic_quality_−ε1/ε2_at_633_nm": 0.94, "colour_CIELAB": {"L*": 87, "a*": -7, "b*": 16, "C*": 17}, "sunlight_absorbed_by_an_opaque_piece_percent": 30, "daylight_through_a_10_nm_film_percent": 35, "width_of_hyperbolic_range_eV": 0.0, "absorption_of_a_small_sphere_in_water_um2_per_um3": {"400 to 700 nm": 28, "700 to 1350 nm": 4.5}, "mean_interband_ε2_from_800_to_2500_nm": 31}, "ground_state": {"method": "r²SCAN", "program": "dft", "energy_above_hull_meV_per_atom": 47, "magnetic_order": "none"}, "notes_on_the_results": {"notes": ["The free electrons' plasma energy is 5.34 eV (5.9 across c and 4.1 along c). The plasmon is given for light polarised across c, where the crystal conducts best. With the transitions between bands, the lowest plasmon lies at 10.07 eV, where that polarisation's ε₁ rises through zero and ε₂, with the free electrons' part, is 0.88. By axis, the lowest plasmons are: none under 8 eV across c and 2.79 eV along c.", "Up to 8 eV, the mean ε₂ of the transitions between bands has a local peak of 8.6 at 3.3 eV. For light polarised across c, the ε₂ of the transitions between bands is already over 1 at 0.3 eV, the lowest energy that is looked at, so no onset is given. A clear window, in which it stays under 1 just above the plasmon, is looked for only where the plasmon lies under 5 eV.", "At 633 nm, depending on the polarisation, it reflects 71% across c and 68% along c, a contrast of 4 points by the unrounded values.", "Between 0.5 and 5 eV, a small sphere of it in water absorbs with its most prominent peak at 2.72 eV, where its cross-section for each volume is 49 μm² per μm³ and ε is −1.5 + 4.1i for the polarisation that absorbs most. By 5 eV that cross-section has risen further, to 122. The sphere's plasmon needs ε₁ near −3.5 and a small ε₂.", "From 2.80 eV to 3.25 eV, ε₁ is negative for one polarisation and positive for another, and that is the widest of several such stretches. But to count as hyperbolic it has to be larger in size than ε₂ in both, and no such range is 0.05 eV wide. Within that stretch it comes nearest at 2.92 eV, where ε is −2.8 + 6.6i across c and 1.9 + 6.3i along c."]}, "run_times": {"this_property": ["r²SCAN single point with independent-particle optics (10 atoms, 256 k-points, 128-point k-mesh for the optics, 154 bands, k·p interpolation between the k-points): 2.2 min on 4 vCPUs (AMD EPYC)."]}}